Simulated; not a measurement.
{"formula": "Li3CuF6", "space_group": "Pna2_1", "property": "orbital make-up of the electronic states", "method": {"name": "r²SCAN, with Löwdin's projections of the states", "program": "our DFT code", "known_error": "In our tests on 61 crystals, our DFT code and VASP agreed within 0.05 eV on a centre and 1 point on a share nine times in ten, but another choice of orbitals often changes a share by 10 to 60% of itself, and typically moves a centre by 0.1 eV, or by 0.3 for an early metal's d and 0.7 for a metal's p."}, "notes": ["Our DFT code projects the states on free atoms' orbitals, made orthogonal by Löwdin's method, and our own script averages over energy, so counts and shares are approximate.", "A shell's centre is the mean energy of the middle 80% of its filled states, over all its element's atoms, and its marks are the means around their 10% and 90% points. Its count includes its share of the bonds, so a formally empty shell has one too.", "What a shell has below the lowest energy that is counted, as in the 2s bands of N, O and F, is left out, so its count can be short.", "Energies are from the valence-band top, and states are counted down to −12 eV. A shell may have gaps between its marks, so its centre is a mean and needn't be a level. Weight in a distant band can pull a mark far out, and the centre too.", "The shares of the highest filled and the lowest empty state are means over any states that are degenerate with them. Those within 0.3 eV can differ, since a flatter band nearby can outweigh that state.", "The rest of the states lies in shells that aren't named, such as most elements' outer s, or in no orbital, as between the atoms. Most metals' empty p shells aren't projected on, so their neighbours' counts and shares take in part of that weight.", "The remaining notes are on the crystal's structure and ground state.", "r²SCAN can choose the wrong magnetic order, or give one to a crystal that really has none."], "caution": "The crystal's structure or ground state is in some doubt; see the notes after the results.", "values": {"filled_shells": {"Cu 3d": {"electrons_per_atom": 8.7, "centre_eV": -3.1, "lower_mark_eV": -5.2, "upper_mark_eV": -0.6}, "F 2p": {"electrons_per_atom": 5.7, "centre_eV": -1.9, "lower_mark_eV": -3.9, "upper_mark_eV": -0.6}}, "shares_within_0.3_eV_of_the_valence_band_top_percent": {"F 2p": 72, "Cu 3d": 27, "the rest": 2}, "shares_within_0.3_eV_of_the_conduction_band_bottom_percent": {"Cu 3d": 57, "F 2p": 40, "the rest": 3}, "shares_of_the_highest_filled_state_percent": {"F 2p": 72, "Cu 3d": 26, "the rest": 2}, "shares_of_the_lowest_empty_state_percent": {"Cu 3d": 58, "F 2p": 39, "the rest": 3}, "other_spins_edge_below_the_valence_band_top_eV": 0.33, "other_spins_edge_above_the_conduction_band_bottom_eV": 6.28, "top_and_bottom_have_opposite_spins": true}, "structure": {"cell": {"a": 9.519, "b": 8.286, "c": 4.928}, "sites": [["Li", "4a", 0.1036, 0.0515, 0], ["Li", "4a", 0.1245, 0.6377, 0.4885], ["Li", "4a", 0.149, 0.4466, 0.9926], ["Cu", "4a", 0.1288, 0.2599, 0.4945], ["F", "4a", 0.0128, 0.4174, 0.6691], ["F", "4a", 0.0241, 0.0935, 0.6512], ["F", "4a", 0.0228, 0.2554, 0.1711], ["F", "4a", 0.2289, 0.4381, 0.3478], ["F", "4a", 0.2399, 0.2653, 0.8102], ["F", "4a", 0.2469, 0.1103, 0.3137]], "relaxed_in": "r²SCAN", "starting_structure": "a calculated one from the Materials Project"}, "ground_state": {"method": "r²SCAN", "program": "our DFT code", "energy_above_hull_meV_per_atom": 0, "magnetic_order": "ferromagnetic"}, "notes_on_the_results": {"notes": ["The remaining notes are on the crystal's structure and ground state.", "Without a U, the gap in r²SCAN of a compound with moments on an open d shell can be several times too narrow."]}, "run_times": {"this_property": ["Our DFT code, r²SCAN single point with density of states (40 atoms, 45 k-points, 462-point k-mesh for the density of states, spin-polarised): 3.6 min on 16 vCPUs (Intel Xeon)."]}}